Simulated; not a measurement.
{"series": "A radical breaks one of a surface atom's bonds (the etchant: CF₃; the surface: α-cristobalite SiO₂(101) with 4.9 F per nm²; the site: 1; the bond: to *O (a back bond); the atom's end groups: F₂; the atom's bonds to the solid: 2; the earlier steps: 1 × HF)", "what_changes": "the atom that the radical attacks", "about": "These values are gathered from the members' own records, and the series may have further members that aren't given here. A pair of members is compared in the methods that have both. The methods disagree on it if two put it in opposite orders, each by more than any stated margin, and it's otherwise too close to tell if one is within that margin. Signs are counted likewise. A percentage is null where the mean size is within the margin. Agreement between methods doesn't show that they're right.", "quantities": [{"quantity": "the adsorption energy, in eV", "methods_and_checks": ["Plane-wave PAW DFT on slabs in VASP 6.6.1, with no zero-point terms. A learned potential proposed the structures, r²SCAN+rVV10 converged them, and any other method is a single point on those. For five abstractions of H from silanes and germane by H or Br atoms in the gas, whose measured activation energies are 0.03 to 0.22 eV, r²SCAN+rVV10 and HSE06-D3(BJ) gave no barrier, and CCSD(T) on r²SCAN+rVV10's paths was 67% too low, so all missed our mark. The highest step of one atom's removal didn't predict the measured activation energies of eight whole etches of Si and SiO₂, and missed our mark. Three of those, all by halogens or their atoms, had a stage for which no path to a stable product was found, and the other five were off by 0.8 eV on average (about 80%). These checks, and any counts of repeated searches, are from calculations in our DFT code, another code. The quickest 26 of 28 steps that were searched afresh in both codes had the same sort of outcome, though in one a search found only a part of the path. Their r²SCAN+rVV10 barriers and other energies differed by a mean 0.018 eV (under 2%), and by at most 0.05 eV but for two reaction energies (0.13 and 0.28 eV), whose searches probably found different products. The other 2 weren't compared. RPBE has no dispersion term, so can put a state that dispersion binds, as it does a large adsorbed molecule, far too high. The methods' agreement is therefore also counted without it. A value “on a cluster” is a hybrid's on the slab, corrected to the named method on a cluster that is cut from it, and so isn't independent of that hybrid's."], "members": [{"member": "its neighbour", "note": "Its own record lists a doubt.", "r²SCAN+rVV10": -0.24, "HSE06-D3(BJ)": -0.14, "rev-vdW-DF2": -0.16, "RPBE": 0.19, "ωB97M-V on a cluster": -0.16}, {"member": "the reacting one", "note": "Its own record lists a doubt.", "r²SCAN+rVV10": -0.21, "HSE06-D3(BJ)": -0.14, "rev-vdW-DF2": -0.16, "RPBE": 0.13, "ωB97M-V on a cluster": -0.16}], "agreement": {"margin": 0.03, "all methods but RPBE and ωB97M-V on a cluster": {"on_each_member's_sign": {"agree": 2, "disagree": 0}, "on_each_pair's_order": {"agree": 0, "disagree": 0, "too_close_to_tell": 1}}, "all methods": {"on_each_member's_sign": {"agree": 0, "disagree": 2}, "on_each_pair's_order": {"agree": 0, "disagree": 0, "too_close_to_tell": 1}}, "HSE06-D3(BJ) against r²SCAN+rVV10": {"on_each_member's_sign": {"agree": 2, "disagree": 0}, "on_each_pair's_order": {"agree": 0, "disagree": 0, "too_close_to_tell": 1}, "mean_difference": 0.085, "mean_absolute_difference_as_percent_of_the_mean_size": 37.8, "mean_absolute_difference_in_changes_between_members_as_percent_of_their_mean_size": null}, "rev-vdW-DF2 against r²SCAN+rVV10": {"on_each_member's_sign": {"agree": 2, "disagree": 0}, "on_each_pair's_order": {"agree": 0, "disagree": 0, "too_close_to_tell": 1}, "mean_difference": 0.065, "mean_absolute_difference_as_percent_of_the_mean_size": 28.9, "mean_absolute_difference_in_changes_between_members_as_percent_of_their_mean_size": null}, "RPBE against r²SCAN+rVV10": {"on_each_member's_sign": {"agree": 0, "disagree": 2}, "on_each_pair's_order": {"agree": 0, "disagree": 0, "too_close_to_tell": 1}, "mean_difference": 0.385, "mean_absolute_difference_as_percent_of_the_mean_size": 171.1, "mean_absolute_difference_in_changes_between_members_as_percent_of_their_mean_size": null}, "ωB97M-V on a cluster against r²SCAN+rVV10": {"on_each_member's_sign": {"agree": 2, "disagree": 0}, "on_each_pair's_order": {"agree": 0, "disagree": 0, "too_close_to_tell": 1}, "mean_difference": 0.065, "mean_absolute_difference_as_percent_of_the_mean_size": 28.9, "mean_absolute_difference_in_changes_between_members_as_percent_of_their_mean_size": null}}}, {"quantity": "the reaction energy, in eV", "methods_and_checks": ["Plane-wave PAW DFT on slabs in VASP 6.6.1, with no zero-point terms. A learned potential proposed the structures, r²SCAN+rVV10 converged them, and any other method is a single point on those. For five abstractions of H from silanes and germane by H or Br atoms in the gas, whose measured activation energies are 0.03 to 0.22 eV, r²SCAN+rVV10 and HSE06-D3(BJ) gave no barrier, and CCSD(T) on r²SCAN+rVV10's paths was 67% too low, so all missed our mark. The highest step of one atom's removal didn't predict the measured activation energies of eight whole etches of Si and SiO₂, and missed our mark. Three of those, all by halogens or their atoms, had a stage for which no path to a stable product was found, and the other five were off by 0.8 eV on average (about 80%). These checks, and any counts of repeated searches, are from calculations in our DFT code, another code. The quickest 26 of 28 steps that were searched afresh in both codes had the same sort of outcome, though in one a search found only a part of the path. Their r²SCAN+rVV10 barriers and other energies differed by a mean 0.018 eV (under 2%), and by at most 0.05 eV but for two reaction energies (0.13 and 0.28 eV), whose searches probably found different products. The other 2 weren't compared. RPBE has no dispersion term, so can put a state that dispersion binds, as it does a large adsorbed molecule, far too high. The methods' agreement is therefore also counted without it. A value “on a cluster” is a hybrid's on the slab, corrected to the named method on a cluster that is cut from it, and so isn't independent of that hybrid's."], "members": [{"member": "its neighbour", "note": "Its own record lists a doubt. It's to the lowest product found, which is at another bond or site than the path.", "r²SCAN+rVV10": 1.3, "HSE06-D3(BJ)": 1.47, "rev-vdW-DF2": 1.26, "RPBE": 2.11}, {"member": "the reacting one", "note": "Its own record lists a doubt.", "r²SCAN+rVV10": 2.18, "HSE06-D3(BJ)": 2.27, "rev-vdW-DF2": 2.05, "RPBE": 2.21, "ωB97M-V on a cluster": 2.19}], "agreement": {"margin": 0.03, "all methods but RPBE and ωB97M-V on a cluster": {"on_each_member's_sign": {"agree": 2, "disagree": 0}, "on_each_pair's_order": {"agree": 1, "disagree": 0}}, "all methods": {"on_each_member's_sign": {"agree": 2, "disagree": 0}, "on_each_pair's_order": {"agree": 1, "disagree": 0}}, "HSE06-D3(BJ) against r²SCAN+rVV10": {"on_each_member's_sign": {"agree": 2, "disagree": 0}, "on_each_pair's_order": {"agree": 1, "disagree": 0}, "mean_difference": 0.13, "mean_absolute_difference_as_percent_of_the_mean_size": 7.5, "mean_absolute_difference_in_changes_between_members_as_percent_of_their_mean_size": 9.1}, "rev-vdW-DF2 against r²SCAN+rVV10": {"on_each_member's_sign": {"agree": 2, "disagree": 0}, "on_each_pair's_order": {"agree": 1, "disagree": 0}, "mean_difference": -0.085, "mean_absolute_difference_as_percent_of_the_mean_size": 4.9, "mean_absolute_difference_in_changes_between_members_as_percent_of_their_mean_size": 10.2}, "RPBE against r²SCAN+rVV10": {"on_each_member's_sign": {"agree": 2, "disagree": 0}, "on_each_pair's_order": {"agree": 1, "disagree": 0}, "mean_difference": 0.42, "mean_absolute_difference_as_percent_of_the_mean_size": 24.1, "mean_absolute_difference_in_changes_between_members_as_percent_of_their_mean_size": 88.6}}}]}